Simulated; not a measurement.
{"formula": "TiNbRhIr", "space_group": "I-4m2", "property": "Mössbauer parameters", "of": {"nucleus": "193Ir"}, "method": {"name": "r²SCAN", "program": "dft", "known_error": "These runs use the DFT code's usual PAW data, as the ground state did."}, "notes": ["The hyperfine field rests on the calculated magnetic order, leaves out its orbital and dipolar parts, which can be as large, and isn't given as a value. It has hardly been tested at this nucleus, and may be several times off.", "Spin–orbit coupling is left out, which can move the gradients at and beside Ir. In our tests it moved some heavy elements' by next to nothing, and Bi's in Bi₂Se₃ by over half.", "The gradients are those of the magnetic state, whose order, uneven filling of the orbitals or slight distortion can give a site a gradient or an asymmetry that the structure's symmetry forbids."], "caution": "The crystal's structure or ground state is in some doubt; see the notes after the results.", "structure": {"cell": {"a": 4.094, "c": 7.33}, "sites": [["Ti", "2a", 0, 0, 0], ["Nb", "2b", 0, 0, 0.5], ["Rh", "2c", 0, 0.5, 0.25], ["Ir", "2d", 0, 0.5, 0.75]], "relaxed_in": "r²SCAN", "starting_structure": "a calculated one from the Alexandria database"}, "values": {"sites": {"Ir": {"isomer_shift_mm_per_s": 1.53, "quadrupole_splitting_mm_per_s": 0.11, "Vzz_1e21_V_per_m2": 0.68, "asymmetry": 0, "Vzz_axis": "along c", "contact_hyperfine_field_T": null}}}, "ground_state": {"method": "r²SCAN", "program": "dft", "energy_above_hull_meV_per_atom": 93, "magnetic_order": "antiferromagnetic", "kind_of_order_is_decided_in_this_method": false}, "notes_on_the_results": {"notes": ["The parameters are for atoms at rest. Velocities are for the γ ray of 73 keV. The splitting has the sign of eQVzz, for the ground level's tabulated quadrupole moment Q of +751 mb (Stone, IAEA, INDC(NDS)-0833, 2021).", "At Ir, a coarser mesh of k-points changes the quadrupole splitting by 0.02 mm/s.", "At Ir the calculation gives a contact hyperfine field of zero.", "By Löwdin's projections in the DFT code, Ir's d orbitals hold 7.94 electrons, and dxy + dx²−y² − (dxz + dyz)/2 − dz² is 0.00, with z along the axis of Vzz. These counts move charge from anions to cations, so they compare only between sites with like neighbours, and to about 0.03 electron. A positive imbalance makes Vzz more positive, but uneven p orbitals, which aren't counted, often outweigh it.", "The isomer shift is against Ir metal, from the density at the nucleus by a straight line that is fitted to the measured shifts of 7 sites. So few sites make the known error itself unsure, and five of them are complex ions, which we calculated in salts of our own choice.", "The remaining notes are on the crystal's structure and ground state.", "The magnetic order is undecided, since the lowest states are too close to rank with confidence. DFT often gives a metal weak moments that the real one lacks, so this one's may not be real."]}, "run_times": {"this_property": ["r²SCAN single point with electric field gradients (8 atoms, 3,150 k-points, spin-polarised): 52 s on 16 vCPUs (Intel Xeon).", "r²SCAN single point with electric field gradients on a coarser k-mesh as a check (8 atoms, 1,452 k-points, spin-polarised): 2.3 min on 4 vCPUs (Intel Xeon).", "r²SCAN single point (8 atoms, 1,728 k-points, spin-polarised): 31 s on 16 vCPUs (AMD EPYC).", "Together these used 31 vCPU-minutes."]}}